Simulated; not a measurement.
{"formula": "Rb3CeNp2S6", "space_group": "C2/m", "property": "magnetic ground state among collinear orders", "method": {"name": "r²SCAN+rVV10", "program": "dft", "known_error": "On compounds of Ce, Yb and the actinides in our tests, it told rightly whether a magnet has a net moment or is an antiferromagnet in 29 of 41, and gave moments to 30 of 43 that have no magnetic order."}, "notes": ["The moments are spins alone, and a site's is that within a sphere whose radius is about 0.4 of its atom's shortest bond.", "A label such as S1 counts that element's sites, in the structure's order.", "r²SCAN leaves the 4f electron of trivalent Ce at the Fermi level, which can make an insulator a metal. A partly filled 4f shell has several states in r²SCAN, and a calculation can end in one that is up to 0.1 eV per atom above the lowest.", "A partly filled 5f shell has several states in r²SCAN, and a calculation can end in one that is up to 0.1 eV per atom above the lowest, with another gap and another ranking of the magnetic orders.", "The moments on neptunium are the spins alone, without the orbital moment, which opposes the spin and is usually as large or larger. The real moments on neptunium, and their order, may be quite different, or they may vanish.", "r²SCAN puts the filled 5f levels of neptunium too high and the empty ones too low, so the real gap may be much wider than r²SCAN's.", "The moment on Ce is the spin alone, without the orbital moment, which opposes the spin and is usually larger."], "caution": "Some of these results are doubtful; see the notes after them.", "structure": {"cell": {"a": 7.265, "b": 12.584, "c": 7.97, "beta": 107.69}, "sites": [["Rb", "2a", 0, 0, 0], ["Rb", "4g", 0, 0.3344, 0], ["Ce", "2d", 0, 0.5, 0.5], ["Np", "4h", 0, 0.1668, 0.5], ["S", "4i", 0.2286, 0, 0.6972], ["S", "8j", 0.2345, 0.3314, 0.6976]], "relaxed_in": "r²SCAN+rVV10", "starting_structure": "a calculated one from the Alexandria database"}, "values": {"magnetic_order": "ferromagnetic", "kind_of_order_is_decided_in_this_method": false, "net_moment_μB_per_formula_unit": 9.0, "magnetisation_T": 0.3, "site_moments_μB": {"Ce": 1.04, "Np": 3.64, "S1": -0.03, "S2": -0.03}, "list_of_orders_from_another_structure_or_filling": [{"order": "spins opposed in half of the Np–Np pairs at 4.19 Å, none at 4.20 Å and 2/3 of the Ce–Ce pairs at 7.26 Å", "energy_meV_per_magnetic_atom": -25}, {"order": "spins opposed in half of the Np–Np pairs at 4.19 Å, all at 4.20 Å and 2/3 of the Ce–Ce pairs at 7.26 Å", "energy_meV_per_magnetic_atom": -24}, {"order": "spins opposed in none of the Np–Np pairs at 4.19 Å, all at 4.20 Å and 2/3 of the Ce–Ce pairs at 7.26 Å", "energy_meV_per_magnetic_atom": -13.3}, {"order": "Ce opposed to Np", "energy_meV_per_magnetic_atom": -12.6}, {"order": "parallel spins", "energy_meV_per_magnetic_atom": 0}, {"order": "spins opposed in all of the Np–Np pairs at 4.19 Å, none at 4.20 Å and 2/3 of the Ce–Ce pairs at 7.26 Å", "energy_meV_per_magnetic_atom": 11.6}]}, "ground_state": {"method": "r²SCAN+rVV10", "program": "dft", "energy_above_hull_meV_per_atom": 0}, "notes_on_the_results": {"notes": ["By their coarse meshes of k-points, the list's energies can be several meV off.", "The magnetic order is undecided, since an order that lay near or below parallel spins in rougher runs has no final run on this structure. The values are for the lowest that has one.", "This is the lowest state found from 15 collinear starts. The list's distances and energies, per Ce or Np atom, are from rougher runs with fewer k-points, on the structure to which parallel spins first relaxed. With the two compared states relaxed and with the full k-points, the best other state (spins opposed in half of the Np–Np pairs at 4.19 Å, none at 4.20 Å and none of Ce–Ce at 7.26 Å) lies 4.9 meV per Ce or Np atom higher. The list leaves out further states, from −14.4 up.", "Parallel spins gain 36 meV per Ce or Np atom in another structure, to which an opposed order led. Much of that gain may come from another filling of the f orbitals, and not from the atoms' moves.", "Another order, which lay 14.4 meV per Ce or Np atom below parallel spins in the rougher runs, has no final run on this state's structure. So their lead may be smaller.", "The list is from before parallel spins gained 36 meV per Ce or Np atom, so its differences hold much of that gain, and aren't couplings of the spins.", "Its bands and formation energy have no values with spin–orbit coupling, since the further runs for that didn't find the crystal's gap again, even without the coupling.", "The sizes of their spin moments in μB with the coupling, and in brackets without it, are: Ce 1.04 (1.04), Np 3.50 (3.65), net 8.73 (9.00) per formula unit."]}}